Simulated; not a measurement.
{"formula": "LiH", "space_group": "Fm-3m", "property": "stiffness", "units": {"bulk modulus": "GPa", "isotropic shear modulus": "GPa", "isotropic Young's modulus": "GPa", "elastic constant C₁₁": "GPa", "elastic constant C₁₂": "GPa", "elastic constant C₁₃": "GPa", "elastic constant C₃₃": "GPa", "elastic constant C₄₄": "GPa", "elastic constant C₆₆": "GPa"}, "notes": ["The starting structure is a measured one, of the deuterated compound, from the Crystallography Open Database, with 2 atoms in the primitive cell.", "A method without structure_from relaxed the crystal itself. Its time sums all of its runs on this crystal, with any search of magnetic orders. A method with structure_from starts from that ground state, whose runs its time leaves out, and so does one with relaxed_again_from, which then relaxes the crystal by its own method. Runs on elements and free atoms, which many crystals share, are mostly left out too. Machines differ, so like runs' times can differ severalfold. K-points are counted before symmetry."], "calculated": {"learned potentials": [{"method": "PET-MAD, Reuss's bound at 300 K, on a structure that the potential relaxed and DFT didn't", "program": "the learned potential PET-MAD", "relaxed_again_from": "r²SCAN", "calculation": "quasi-harmonic phonons in a learned potential", "values": {"bulk modulus": 36.0}, "details": {"bulk modulus": "and 36.8 at 0 K without vibrations"}, "vCPU_hours": 0.051, "longest_run": "The learned potential PET-MAD, relaxation, and quasi-harmonic phonons in supercells (2-atom unit cell): 35 s on 4 vCPUs (AMD EPYC)"}, {"method": "PET-OMat, Reuss's bound at 300 K, on a structure that the potential relaxed and DFT didn't", "program": "the learned potential PET-OMat", "relaxed_again_from": "r²SCAN", "calculation": "quasi-harmonic phonons in a learned potential", "values": {"bulk modulus": 27.9}, "details": {"bulk modulus": "and 36.8 at 0 K without vibrations"}, "vCPU_hours": 0.041, "longest_run": "The learned potential PET-OMat, relaxation, and quasi-harmonic phonons in supercells (2-atom unit cell): 29 s on 4 vCPUs (AMD EPYC)"}], "the local density approximation": [{"method": "LDA", "program": "our DFT code", "structure_from": "LDA", "calculation": "small strains", "values": {"bulk modulus": 40.7, "isotropic shear modulus": 49.2, "isotropic Young's modulus": 105, "isotropic Poisson's ratio": 0.0691, "elastic constant C₁₁": 102, "elastic constant C₁₂": 10.2, "elastic constant C₁₃": 10.2, "elastic constant C₃₃": 102, "elastic constant C₄₄": 51.6, "elastic constant C₆₆": 51.6}, "vCPU_hours": 0.0022, "longest_run": "Our DFT code, LDA relaxation in a fixed cell for the elastic constants (2 atoms, 11×11×11 k-mesh, 1 step): 1 s on 4 vCPUs (Intel Xeon)"}], "GGAs": [{"method": "AM05", "program": "VASP 6.6.1", "structure_from": "AM05", "calculation": "small strains", "values": {"bulk modulus": 35.0, "isotropic shear modulus": 43.3, "isotropic Young's modulus": 92.0, "isotropic Poisson's ratio": 0.0619, "elastic constant C₁₁": 86.1, "elastic constant C₁₂": 9.5, "elastic constant C₁₃": 9.5, "elastic constant C₃₃": 86.1, "elastic constant C₄₄": 47.1, "elastic constant C₆₆": 47.1}}, {"method": "BLYP", "program": "our DFT code", "structure_from": "BLYP", "calculation": "small strains", "values": {"bulk modulus": 34.9, "isotropic shear modulus": 39.2, "isotropic Young's modulus": 85.6, "isotropic Poisson's ratio": 0.0908, "elastic constant C₁₁": 70.5, "elastic constant C₁₂": 17.0, "elastic constant C₁₃": 17.0, "elastic constant C₃₃": 70.5, "elastic constant C₄₄": 50.7, "elastic constant C₆₆": 50.7}, "vCPU_hours": 0.0022, "longest_run": "Our DFT code, BLYP relaxation in a fixed cell for the elastic constants (2 atoms, 10×10×10 k-mesh, 1 step): 1 s on 4 vCPUs (Intel Xeon)"}, {"method": "PBE", "program": "our DFT code", "structure_from": "PBE", "calculation": "small strains", "values": {"bulk modulus": 36.3, "isotropic shear modulus": 42.6, "isotropic Young's modulus": 91.9, "isotropic Poisson's ratio": 0.0776, "elastic constant C₁₁": 82.9, "elastic constant C₁₂": 12.9, "elastic constant C₁₃": 12.9, "elastic constant C₃₃": 82.9, "elastic constant C₄₄": 48.6, "elastic constant C₆₆": 48.6}, "vCPU_hours": 0.0022, "longest_run": "Our DFT code, PBE relaxation in a fixed cell for the elastic constants (2 atoms, 10×10×10 k-mesh, 1 step): 1 s on 4 vCPUs (Intel Xeon)"}, {"method": "PBEsol", "program": "our DFT code", "structure_from": "PBEsol", "calculation": "small strains", "values": {"bulk modulus": 37.1, "isotropic shear modulus": 44.8, "isotropic Young's modulus": 95.8, "isotropic Poisson's ratio": 0.0692, "elastic constant C₁₁": 90.4, "elastic constant C₁₂": 10.4, "elastic constant C₁₃": 10.4, "elastic constant C₃₃": 90.4, "elastic constant C₄₄": 48.4, "elastic constant C₆₆": 48.4}, "vCPU_hours": 0.0022, "longest_run": "Our DFT code, PBEsol relaxation in a fixed cell for the elastic constants (2 atoms, 10×10×10 k-mesh, 1 step): 1 s on 4 vCPUs (Intel Xeon)"}, {"method": "PBEsol, Reuss's bound at 300 K, on the crystal relaxed again in that", "program": "Our DFT code; the learned potential PET-OMAD; the learned potential PET-MAD; the learned potential PET-OMat", "relaxed_again_from": "r²SCAN", "calculation": "quasi-harmonic phonons", "notes": ["Learned potentials only chose its wavevectors and screened its stability."], "values": {"bulk modulus": 30.0}, "details": {"bulk modulus": "and 36.8 at 0 K without vibrations"}, "vCPU_hours": 0.12, "longest_run": "Our DFT code, PBEsol relaxation (2 atoms, 8×8×8 k-mesh, 4 steps): 3 s on 4 vCPUs (Intel Xeon)"}, {"method": "revPBE", "program": "our DFT code", "structure_from": "revPBE", "calculation": "small strains", "values": {"bulk modulus": 33.6, "isotropic shear modulus": 39.4, "isotropic Young's modulus": 85.0, "isotropic Poisson's ratio": 0.0787, "elastic constant C₁₁": 74.4, "elastic constant C₁₂": 13.2, "elastic constant C₁₃": 13.2, "elastic constant C₃₃": 74.4, "elastic constant C₄₄": 46.6, "elastic constant C₆₆": 46.6}, "vCPU_hours": 0.0022, "longest_run": "Our DFT code, revPBE relaxation in a fixed cell for the elastic constants (2 atoms, 10×10×10 k-mesh, 1 step): 1 s on 4 vCPUs (Intel Xeon)"}, {"method": "RPBE", "program": "our DFT code", "structure_from": "RPBE", "calculation": "small strains", "values": {"bulk modulus": 33.9, "isotropic shear modulus": 39.2, "isotropic Young's modulus": 84.8, "isotropic Poisson's ratio": 0.0828, "elastic constant C₁₁": 74.1, "elastic constant C₁₂": 13.7, "elastic constant C₁₃": 13.7, "elastic constant C₃₃": 74.1, "elastic constant C₄₄": 46.6, "elastic constant C₆₆": 46.6}, "vCPU_hours": 0.0022, "longest_run": "Our DFT code, RPBE relaxation in a fixed cell for the elastic constants (2 atoms, 10×10×10 k-mesh, 1 step): 1 s on 4 vCPUs (Intel Xeon)"}], "GGAs with dispersion forces": [{"method": "BEEF-vdW", "program": "VASP 6.6.1", "structure_from": "BEEF-vdW", "calculation": "small strains", "values": {"bulk modulus": 36.4, "isotropic shear modulus": 41.6, "isotropic Young's modulus": 90.3, "isotropic Poisson's ratio": 0.0866, "elastic constant C₁₁": 77.6, "elastic constant C₁₂": 15.8, "elastic constant C₁₃": 15.8, "elastic constant C₃₃": 77.6, "elastic constant C₄₄": 50.7, "elastic constant C₆₆": 50.7}}, {"method": "optB86b-vdW", "program": "VASP 6.6.1", "structure_from": "optB86b-vdW", "calculation": "small strains", "values": {"bulk modulus": 35.3, "isotropic shear modulus": 42.9, "isotropic Young's modulus": 91.6, "isotropic Poisson's ratio": 0.0671, "elastic constant C₁₁": 81.7, "elastic constant C₁₂": 12.1, "elastic constant C₁₃": 12.1, "elastic constant C₃₃": 81.7, "elastic constant C₄₄": 49.4, "elastic constant C₆₆": 49.4}}, {"method": "optB88-vdW", "program": "VASP 6.6.1", "structure_from": "optB88-vdW", "calculation": "small strains", "values": {"bulk modulus": 35.7, "isotropic shear modulus": 42.7, "isotropic Young's modulus": 91.6, "isotropic Poisson's ratio": 0.0721, "elastic constant C₁₁": 79.5, "elastic constant C₁₂": 13.8, "elastic constant C₁₃": 13.8, "elastic constant C₃₃": 79.5, "elastic constant C₄₄": 51.0, "elastic constant C₆₆": 51.0}}, {"method": "PBE+D3", "program": "our DFT code", "structure_from": "PBE+D3", "calculation": "small strains", "values": {"bulk modulus": 41.0, "isotropic shear modulus": 51.8, "isotropic Young's modulus": 109, "isotropic Poisson's ratio": 0.0552, "elastic constant C₁₁": 106, "elastic constant C₁₂": 8.3, "elastic constant C₁₃": 8.3, "elastic constant C₃₃": 106, "elastic constant C₄₄": 53.7, "elastic constant C₆₆": 53.7}, "vCPU_hours": 0.0022, "longest_run": "Our DFT code, PBE+D3 relaxation in a fixed cell for the elastic constants (2 atoms, 11×11×11 k-mesh, 1 step): 1 s on 4 vCPUs (Intel Xeon)"}, {"method": "rev-vdW-DF2", "program": "VASP 6.6.1", "structure_from": "rev-vdW-DF2", "calculation": "small strains", "values": {"bulk modulus": 35.5, "isotropic shear modulus": 42.9, "isotropic Young's modulus": 91.8, "isotropic Poisson's ratio": 0.0692, "elastic constant C₁₁": 81.5, "elastic constant C₁₂": 12.6, "elastic constant C₁₃": 12.6, "elastic constant C₃₃": 81.5, "elastic constant C₄₄": 49.7, "elastic constant C₆₆": 49.7}}, {"method": "revPBE+D3", "program": "our DFT code", "structure_from": "revPBE+D3", "calculation": "small strains", "values": {"bulk modulus": 42.7, "isotropic shear modulus": 58.3, "isotropic Young's modulus": 120, "isotropic Poisson's ratio": 0.0311, "elastic constant C₁₁": 124, "elastic constant C₁₂": 2.2, "elastic constant C₁₃": 2.2, "elastic constant C₃₃": 124, "elastic constant C₄₄": 56.7, "elastic constant C₆₆": 56.7}, "vCPU_hours": 0.0022, "longest_run": "Our DFT code, revPBE+D3 relaxation in a fixed cell for the elastic constants (2 atoms, 11×11×11 k-mesh, 1 step): 1 s on 4 vCPUs (Intel Xeon)"}, {"method": "rVV10", "program": "VASP 6.6.1", "structure_from": "rVV10", "calculation": "small strains", "values": {"bulk modulus": 36.5, "isotropic shear modulus": 42.3, "isotropic Young's modulus": 91.6, "isotropic Poisson's ratio": 0.0822, "elastic constant C₁₁": 79.5, "elastic constant C₁₂": 15.0, "elastic constant C₁₃": 15.0, "elastic constant C₃₃": 79.5, "elastic constant C₄₄": 50.7, "elastic constant C₆₆": 50.7}}, {"method": "vdW-DF-cx", "program": "VASP 6.6.1", "structure_from": "vdW-DF-cx", "calculation": "small strains", "values": {"bulk modulus": 34.1, "isotropic shear modulus": 41.9, "isotropic Young's modulus": 89.2, "isotropic Poisson's ratio": 0.0641, "elastic constant C₁₁": 80.8, "elastic constant C₁₂": 10.7, "elastic constant C₁₃": 10.7, "elastic constant C₃₃": 80.8, "elastic constant C₄₄": 47.2, "elastic constant C₆₆": 47.2}}, {"method": "vdW-DF2", "program": "VASP 6.6.1", "structure_from": "vdW-DF2", "calculation": "small strains", "values": {"bulk modulus": 34.6, "isotropic shear modulus": 38.3, "isotropic Young's modulus": 84.0, "isotropic Poisson's ratio": 0.0952, "elastic constant C₁₁": 66.2, "elastic constant C₁₂": 18.7, "elastic constant C₁₃": 18.7, "elastic constant C₃₃": 66.2, "elastic constant C₄₄": 52.9, "elastic constant C₆₆": 52.9}}, {"method": "vdW-DF3-opt2", "program": "VASP 6.6.1", "structure_from": "vdW-DF3-opt2", "calculation": "small strains", "values": {"bulk modulus": 35.3, "isotropic shear modulus": 44.0, "isotropic Young's modulus": 93.2, "isotropic Poisson's ratio": 0.0596, "elastic constant C₁₁": 83.1, "elastic constant C₁₂": 11.4, "elastic constant C₁₃": 11.4, "elastic constant C₃₃": 83.1, "elastic constant C₄₄": 50.4, "elastic constant C₆₆": 50.4}}], "meta-GGAs": [{"method": "LAK", "program": "VASP 6.6.1", "relaxed_again_from": "LAK", "calculation": "small strains", "values": {"bulk modulus": 34.6, "isotropic shear modulus": 43.0, "isotropic Young's modulus": 91.3, "isotropic Poisson's ratio": 0.0607, "elastic constant C₁₁": 77.0, "elastic constant C₁₂": 13.5, "elastic constant C₁₃": 13.5, "elastic constant C₃₃": 77.0, "elastic constant C₄₄": 52.8, "elastic constant C₆₆": 52.8}}, {"method": "MS2", "program": "VASP 6.6.1", "relaxed_again_from": "MS2", "calculation": "small strains", "values": {"bulk modulus": 38.5, "isotropic shear modulus": 46.5, "isotropic Young's modulus": 99.6, "isotropic Poisson's ratio": 0.0695, "elastic constant C₁₁": 90.3, "elastic constant C₁₂": 12.7, "elastic constant C₁₃": 12.7, "elastic constant C₃₃": 90.3, "elastic constant C₄₄": 52.5, "elastic constant C₆₆": 52.5}}, {"method": "r²SCAN", "program": "our DFT code", "structure_from": "r²SCAN", "calculation": "small strains", "values": {"bulk modulus": 36.1, "isotropic shear modulus": 44.4, "isotropic Young's modulus": 94.4, "isotropic Poisson's ratio": 0.0644, "elastic constant C₁₁": 83.3, "elastic constant C₁₂": 12.6, "elastic constant C₁₃": 12.6, "elastic constant C₃₃": 83.3, "elastic constant C₄₄": 51.6, "elastic constant C₆₆": 51.6}, "vCPU_hours": 0.0022, "longest_run": "Our DFT code, r²SCAN relaxation in a fixed cell for the elastic constants (2 atoms, 10×10×10 k-mesh, 1 step): 1 s on 4 vCPUs (Intel Xeon)"}, {"method": "r²SCAN", "program": "VASP 6.6.1", "relaxed_again_from": "r²SCAN", "calculation": "small strains", "values": {"bulk modulus": 35.7, "isotropic shear modulus": 44.1, "isotropic Young's modulus": 93.7, "isotropic Poisson's ratio": 0.0631, "elastic constant C₁₁": 82.3, "elastic constant C₁₂": 12.5, "elastic constant C₁₃": 12.5, "elastic constant C₃₃": 82.3, "elastic constant C₄₄": 51.5, "elastic constant C₆₆": 51.5}}, {"method": "r²SCAN+D3", "program": "our DFT code", "structure_from": "r²SCAN+D3", "calculation": "small strains", "values": {"bulk modulus": 38.5, "isotropic shear modulus": 48.8, "isotropic Young's modulus": 103, "isotropic Poisson's ratio": 0.0547, "elastic constant C₁₁": 94.1, "elastic constant C₁₂": 10.8, "elastic constant C₁₃": 10.8, "elastic constant C₃₃": 94.1, "elastic constant C₄₄": 54.3, "elastic constant C₆₆": 54.3}, "vCPU_hours": 0.0022, "longest_run": "Our DFT code, r²SCAN+D3 relaxation in a fixed cell for the elastic constants (2 atoms, 11×11×11 k-mesh, 1 step): 1 s on 4 vCPUs (Intel Xeon)"}, {"method": "r²SCAN+D4", "program": "our DFT code", "structure_from": "r²SCAN+D4", "calculation": "small strains", "values": {"bulk modulus": 36.4, "isotropic shear modulus": 45.4, "isotropic Young's modulus": 96.2, "isotropic Poisson's ratio": 0.0591, "elastic constant C₁₁": 85.1, "elastic constant C₁₂": 12.0, "elastic constant C₁₃": 12.0, "elastic constant C₃₃": 85.1, "elastic constant C₄₄": 52.6, "elastic constant C₆₆": 52.6}, "vCPU_hours": 0.0078, "longest_run": "Our DFT code, r²SCAN+D4 relaxation in a fixed cell for the elastic constants (2 atoms, 10×10×10 k-mesh, 1 step): 2 s on 4 vCPUs (Intel Xeon)"}, {"method": "r²SCAN+rVV10", "program": "our DFT code", "structure_from": "r²SCAN+rVV10", "calculation": "small strains", "values": {"bulk modulus": 36.6, "isotropic shear modulus": 45.1, "isotropic Young's modulus": 95.9, "isotropic Poisson's ratio": 0.0637, "elastic constant C₁₁": 85.5, "elastic constant C₁₂": 12.2, "elastic constant C₁₃": 12.2, "elastic constant C₃₃": 85.5, "elastic constant C₄₄": 51.8, "elastic constant C₆₆": 51.8}, "vCPU_hours": 0.0044, "longest_run": "Our DFT code, r²SCAN+rVV10 relaxation in a fixed cell for the elastic constants (2 atoms, 10×10×10 k-mesh, 1 step): 2 s on 4 vCPUs (Intel Xeon)"}, {"method": "r²SCAN, Reuss's bound at 300 K", "program": "Our DFT code; the learned potential PET-OMAD; the learned potential PET-MAD; the learned potential PET-OMat", "structure_from": "r²SCAN", "calculation": "quasi-harmonic phonons", "notes": ["Learned potentials only chose its wavevectors and screened its stability."], "values": {"bulk modulus": 29.1}, "details": {"bulk modulus": "and 35.8 at 0 K without vibrations"}, "vCPU_hours": 0.13, "longest_run": "Our DFT code, r²SCAN single point (8 atoms, 160 k-points): 6 s on 4 vCPUs (Intel Xeon)"}, {"method": "SCAN", "program": "VASP 6.6.1", "relaxed_again_from": "SCAN", "calculation": "small strains", "values": {"bulk modulus": 36.1, "isotropic shear modulus": 44.7, "isotropic Young's modulus": 94.9, "isotropic Poisson's ratio": 0.0621, "elastic constant C₁₁": 83.6, "elastic constant C₁₂": 12.4, "elastic constant C₁₃": 12.4, "elastic constant C₃₃": 83.6, "elastic constant C₄₄": 51.9, "elastic constant C₆₆": 51.9}}], "hybrid functionals": [{"method": "B3LYP", "program": "our DFT code", "structure_from": "B3LYP", "calculation": "small strains in a hybrid", "notes": ["Our DFT code strained the relaxed crystal in B3LYP. Its stresses are corrected for a coarse k-mesh by runs of r²SCAN."], "values": {"bulk modulus": 36.3, "isotropic shear modulus": 41.9, "isotropic Young's modulus": 90.7, "isotropic Poisson's ratio": 0.0829, "elastic constant C₁₁": 75.6, "elastic constant C₁₂": 16.6, "elastic constant C₁₃": 16.6, "elastic constant C₃₃": 75.6, "elastic constant C₄₄": 53.0, "elastic constant C₆₆": 53.0}, "vCPU_hours": 0.021, "longest_run": "Our DFT code, B3LYP relaxation in a fixed cell for the elastic constants (2 atoms, 6×6×6 k-mesh, 1 step): 2 s on 16 vCPUs (AMD EPYC)"}, {"method": "HSE06", "program": "our DFT code", "structure_from": "HSE06", "calculation": "small strains in HSE06", "notes": ["Our DFT code strained the relaxed crystal in HSE06. Its stresses are corrected for a coarse k-mesh by runs of r²SCAN."], "values": {"bulk modulus": 37.5, "isotropic shear modulus": 45.1, "isotropic Young's modulus": 96.5, "isotropic Poisson's ratio": 0.0708, "elastic constant C₁₁": 87.1, "elastic constant C₁₂": 12.6, "elastic constant C₁₃": 12.6, "elastic constant C₃₃": 87.1, "elastic constant C₄₄": 51.2, "elastic constant C₆₆": 51.2}, "vCPU_hours": 0.021, "longest_run": "Our DFT code, HSE06 relaxation in a fixed cell for the elastic constants (2 atoms, 6×6×6 k-mesh, 1 step): 2 s on 16 vCPUs (Intel Xeon)"}, {"method": "HSE06+D3", "program": "our DFT code", "structure_from": "HSE06+D3", "calculation": "small strains in HSE06", "notes": ["Our DFT code strained the relaxed crystal in HSE06+D3. Its stresses are corrected for a coarse k-mesh by runs of r²SCAN+rVV10."], "values": {"bulk modulus": 43.3, "isotropic shear modulus": 55.9, "isotropic Young's modulus": 117, "isotropic Poisson's ratio": 0.0487, "elastic constant C₁₁": 115, "elastic constant C₁₂": 7.5, "elastic constant C₁₃": 7.5, "elastic constant C₃₃": 115, "elastic constant C₄₄": 57.4, "elastic constant C₆₆": 57.4}, "vCPU_hours": 0.026, "longest_run": "Our DFT code, r²SCAN+rVV10 relaxation in a fixed cell for the elastic constants (2 atoms, 11×11×11 k-mesh, 1 step): 2 s on 4 vCPUs (Intel Xeon)"}, {"method": "HSEsol", "program": "our DFT code", "structure_from": "HSEsol", "calculation": "small strains in a hybrid", "notes": ["Our DFT code strained the relaxed crystal in HSEsol. Its stresses are corrected for a coarse k-mesh by runs of r²SCAN."], "values": {"bulk modulus": 38.0, "isotropic shear modulus": 46.4, "isotropic Young's modulus": 98.9, "isotropic Poisson's ratio": 0.0656, "elastic constant C₁₁": 91.6, "elastic constant C₁₂": 11.1, "elastic constant C₁₃": 11.1, "elastic constant C₃₃": 91.6, "elastic constant C₄₄": 51.1, "elastic constant C₆₆": 51.1}, "vCPU_hours": 0.017, "longest_run": "Our DFT code, r²SCAN relaxation in a fixed cell for the elastic constants (2 atoms, 10×10×10 k-mesh, 1 step): 1 s on 4 vCPUs (AMD EPYC)"}, {"method": "PBE0", "program": "our DFT code", "structure_from": "PBE0", "calculation": "small strains in a hybrid", "notes": ["Our DFT code strained the relaxed crystal in PBE0. Its stresses are corrected for a coarse k-mesh by runs of r²SCAN."], "values": {"bulk modulus": 37.4, "isotropic shear modulus": 45.0, "isotropic Young's modulus": 96.4, "isotropic Poisson's ratio": 0.0706, "elastic constant C₁₁": 87.0, "elastic constant C₁₂": 12.6, "elastic constant C₁₃": 12.6, "elastic constant C₃₃": 87.0, "elastic constant C₄₄": 51.1, "elastic constant C₆₆": 51.1}, "vCPU_hours": 0.03, "longest_run": "Our DFT code, PBE0 relaxation in a fixed cell for the elastic constants (2 atoms, 6×6×6 k-mesh, 1 step): 3 s on 16 vCPUs (AMD EPYC)"}, {"method": "r²SCAN0", "program": "our DFT code", "structure_from": "r²SCAN0", "calculation": "small strains in a hybrid", "notes": ["Our DFT code strained the relaxed crystal in r²SCAN0. Its stresses are corrected for a coarse k-mesh by runs of r²SCAN."], "values": {"bulk modulus": 37.0, "isotropic shear modulus": 45.9, "isotropic Young's modulus": 97.5, "isotropic Poisson's ratio": 0.0615, "elastic constant C₁₁": 86.3, "elastic constant C₁₂": 12.4, "elastic constant C₁₃": 12.4, "elastic constant C₃₃": 86.3, "elastic constant C₄₄": 53.1, "elastic constant C₆₆": 53.1}, "vCPU_hours": 0.034, "longest_run": "Our DFT code, r²SCAN0 relaxation in a fixed cell for the elastic constants (2 atoms, 6×6×6 k-mesh, 1 step): 3 s on 16 vCPUs (AMD EPYC)"}, {"method": "r²SCANh", "program": "our DFT code", "structure_from": "r²SCANh", "calculation": "small strains in a hybrid", "notes": ["Our DFT code strained the relaxed crystal in r²SCANh. Its stresses are corrected for a coarse k-mesh by runs of r²SCAN."], "values": {"bulk modulus": 36.4, "isotropic shear modulus": 44.9, "isotropic Young's modulus": 95.4, "isotropic Poisson's ratio": 0.0628, "elastic constant C₁₁": 84.1, "elastic constant C₁₂": 12.5, "elastic constant C₁₃": 12.5, "elastic constant C₃₃": 84.1, "elastic constant C₄₄": 52.1, "elastic constant C₆₆": 52.1}, "vCPU_hours": 0.026, "longest_run": "Our DFT code, r²SCANh relaxation in a fixed cell for the elastic constants (2 atoms, 6×6×6 k-mesh, 1 step): 2 s on 16 vCPUs (AMD EPYC)"}], "the RPA": [{"method": "RPA", "program": "VASP 6.6.1; our DFT code", "structure_from": "r²SCAN", "calculation": "the RPA on the bulk modulus", "uncertainty_of_the_calculation": {"bulk modulus": 3.4}, "values": {"bulk modulus": 36.5}}]}, "without_a_value": [{"methods": ["AFQMC on the volume, on r²SCAN in our DFT code"], "why": "It ran, and gave no value of this that we count. Its report says: Bulk modulus by AFQMC: no value, since its error is over 15%."}, {"methods": ["quasi-harmonic phonons in a learned potential (potential: PET-OMAD), on r²SCAN in our DFT code"], "why": "It ran, and gave no value of this that we count. Its report says: The bulk modulus, 39.8 GPa in the static crystal, rises with that, where a crystal's usually falls. So the 51.5 GPa that it comes to when warm isn't counted as a result, and the coefficients, which are divided by it, are less sure."}, {"methods": ["small strains, on revTPSS in VASP"], "why": "Our set-up doesn't run it: It has no ground state to start from."}, {"methods": ["small strains, on OFR2 in VASP"], "why": "Our set-up doesn't run it: It has no ground state to start from."}], "notes_on_the_results": {"notes_on_several_methods": [{"methods": ["LAK", "MS2", "r²SCAN in VASP 6.6.1", "SCAN"], "note": "VASP left the PAW compensation charge out of the functional (LNOAUGXC), except in each run's rough start in PBEsol."}]}}